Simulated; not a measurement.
{"formula": "Zr2PtAl3", "space_group": "R-3m", "property": "Bader charges", "method": {"name": "r²SCAN, with Bader's analysis of the density", "program": "our DFT code", "known_error": "In our tests on over 100 crystals, our DFT code's and VASP's mean charges of an element differed by 0.01 e in the median, and by about 0.3 e at most, in perchlorates, where our DFT code's match a calculation with all the electrons."}, "notes": ["A Bader charge is not an oxidation state: in a salt it's usually smaller, and in an alloy it also counts how the atoms share the space.", "Our own script averages the atoms' charges, and gives any maximum of the density on a bond between two like atoms of a non-metal or metalloid to those atoms.", "Electrons between the atoms, as in an electride, count as an atom's unless the density has a maximum there.", "The values leave out spin–orbit coupling."], "caution": "The crystal's structure or ground state is in some doubt; see the notes after the results.", "values": {"mean_charges_e": {"Zr": 1.21, "Pt": -3.62, "Al": 0.4}, "mean_basin_volumes_Å3": {"Zr": 16.1, "Pt": 31.0, "Al": 13.4}}, "structure": {"cell": {"a": 5.313, "c": 12.693}, "sites": [["Zr", "6c", 0, 0, 0.3742], ["Pt", "3a", 0, 0, 0], ["Al", "9d", 0.5, 0, 0.5]], "relaxed_in": "r²SCAN", "starting_structure": "a calculated one from the Alexandria database"}, "ground_state": {"method": "r²SCAN", "program": "our DFT code", "energy_above_hull_meV_per_atom": 0, "magnetic_order": "antiferromagnetic"}, "notes_on_the_results": {"notes": ["The remaining notes are on the crystal's structure and ground state.", "Only some starts reach its moments, and DFT often gives such a metal moments that the real one lacks, so this one's may not be real.", "A first run with spin–orbit coupling lost most or all of the spin moments, or their order. So the values with the coupling are from a repeat from larger moments, which ended with a free energy 2.3 meV per atom lower. The first runs, with the coupling and without it, were on our DFT code, and the repeats on 0.2.0."]}, "run_times": {"this_property": ["Our DFT code, r²SCAN single point with Bader charges (12 atoms, 512 k-points, spin-polarised): 30 s on 16 vCPUs (AMD EPYC)."]}}